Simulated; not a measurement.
{"series": "Loss of NHtBu from Zr(NHtBu)Z3 as a radical, in the gas", "what_changes": "the ligand Z, which stays", "about": "These values are gathered from the members' own records, and the series may have further members that aren't given here. A pair of members is compared in the methods that have both. The methods disagree on it if two put it in opposite orders, each by more than any stated margin, and it's otherwise too close to tell if one is within that margin. Signs are counted likewise. A percentage is null where the mean size is within the margin. Agreement between methods doesn't show that they're right.", "quantities": [{"quantity": "the reaction's enthalpy at 298 K, in kJ/mol", "methods_and_checks": ["Single points, in Gaussian bases, on PBE0-D3(BJ) structures, with shared vibrational and spin–orbit terms. CCSD(T) is in a triple-zeta basis, with MP2's correction to quadruple zeta. A member may never have been made. The check that follows covers only the members that are marked as within it. On 30 measured transition metals' bond enthalpies (nearly all to F, Cl or methyl, and none of them to Zr or Hf), ωB97M-V is off by a mean of 18 kJ/mol (4.8%), and passes the marks that were set beforehand."], "members": [{"member": "ZrCl3(NHtBu) (Z = Cl)", "ωB97M-V": 402.5, "PBE0-D3(BJ)": 395.7, "r²SCAN-D4": 388.6, "ωB97M(2)": 409.4, "CCSD(T)": 409.6}, {"member": "Zr(NHtBu)4 (Z = NHtBu, tert-butylamido)", "ωB97M-V": 394.4, "PBE0-D3(BJ)": 373.9, "r²SCAN-D4": 360.1, "ωB97M(2)": 391.7}, {"member": "Zr(NHtBu)(NMe2)3 (Z = NMe2, dimethylamido)", "ωB97M-V": 402.8, "PBE0-D3(BJ)": 383.1, "r²SCAN-D4": 372.7, "ωB97M(2)": 402.9, "CCSD(T)": 401.1}, {"member": "Zr(NHtBu)(OMe)3 (Z = OMe, methoxo)", "ωB97M-V": 387.9, "PBE0-D3(BJ)": 373.4, "r²SCAN-D4": 363.9, "ωB97M(2)": 388.5, "CCSD(T)": 390.0}], "agreement": {"margin": 4.0, "all methods": {"on_each_member's_sign": {"agree": 4, "disagree": 0}, "on_each_pair's_order": {"agree": 4, "disagree": 0, "too_close_to_tell": 2}}, "PBE0-D3(BJ) against ωB97M-V": {"on_each_member's_sign": {"agree": 4, "disagree": 0}, "on_each_pair's_order": {"agree": 4, "disagree": 0, "too_close_to_tell": 2}, "mean_difference": -15.4, "mean_absolute_difference_as_percent_of_the_mean_size": 3.9, "mean_absolute_difference_in_changes_between_members_as_percent_of_their_mean_size": 87.7}, "r²SCAN-D4 against ωB97M-V": {"on_each_member's_sign": {"agree": 4, "disagree": 0}, "on_each_pair's_order": {"agree": 4, "disagree": 0, "too_close_to_tell": 2}, "mean_difference": -25.6, "mean_absolute_difference_as_percent_of_the_mean_size": 6.4, "mean_absolute_difference_in_changes_between_members_as_percent_of_their_mean_size": 127.5}, "ωB97M(2) against ωB97M-V": {"on_each_member's_sign": {"agree": 4, "disagree": 0}, "on_each_pair's_order": {"agree": 4, "disagree": 0, "too_close_to_tell": 2}, "mean_difference": 1.22, "mean_absolute_difference_as_percent_of_the_mean_size": 0.6, "mean_absolute_difference_in_changes_between_members_as_percent_of_their_mean_size": 55.5}, "CCSD(T) against ωB97M-V": {"on_each_member's_sign": {"agree": 3, "disagree": 0}, "on_each_pair's_order": {"agree": 2, "disagree": 0, "too_close_to_tell": 1}, "mean_difference": 2.5, "mean_absolute_difference_as_percent_of_the_mean_size": 0.9, "mean_absolute_difference_in_changes_between_members_as_percent_of_their_mean_size": 59.1}}}, {"quantity": "the length of the bond that breaks, in Å", "methods_and_checks": ["Relaxed in PBE0-D3(BJ), in the DFT code. On 33 measured gas-phase bond lengths, PBE0-D3(BJ) is off by a mean of 0.009 Å (0.5%), and passes the marks that were set beforehand."], "members": [{"member": "ZrCl3(NHtBu) (Z = Cl)", "PBE0-D3(BJ)": 1.98}, {"member": "Zr(NHtBu)4 (Z = NHtBu, tert-butylamido)", "PBE0-D3(BJ)": 2.057}, {"member": "Zr(NHtBu)(NMe2)3 (Z = NMe2, dimethylamido)", "PBE0-D3(BJ)": 2.055}, {"member": "Zr(NHtBu)(OMe)3 (Z = OMe, methoxo)", "PBE0-D3(BJ)": 2.05}]}]}